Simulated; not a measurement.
{"formula": "Mg14ZnIn", "space_group": "P4/mmm", "property": "relaxed structure and formation energy", "method": {"name": "r²SCAN", "program": "dft", "known_error": "On alloys and other crystals with few anions or none in our tests, it missed measured formation enthalpies by 0.05 eV per atom and volumes by 1.5% on average. Its competing phases and elements may have used any of our builds. Put on one zero, their energies agreed within 0.13 meV per atom in nine of ten, but about one magnetic run in fifty ended in another state."}, "notes": ["A learned potential took the relaxation's first steps, and DFT finished it. No distortion of lower symmetry was looked for, except any that an order of spins or orbitals brings, so the crystal may be unstable against one.", "The hull is built from a list of measured and predicted phases of these elements, in the same method. Most of those were relaxed by a learned potential and then loosely by DFT, which in a few left the potential's cell as it was.", "The states at the Fermi level are averaged over about 0.1 eV.", "A label such as Mg1 counts that element's sites, in the structure's order.", "The formation energy is relative to hcp Mg, hcp Zn and tetragonal In.", "Our list of phases has no other structure of this formula, so none was compared."], "values": {"formation_energy_eV_per_atom": -0.014, "energy_above_hull_meV_per_atom": 29, "cohesive_energy_eV_per_atom": 1.75, "band_gap_eV": 0.0, "states_at_fermi_level_per_eV_per_atom": 0.39, "unenhanced_sommerfeld_coefficient_mJ_per_K2_per_mol_of_atoms": 0.93, "density_g_per_cm3": 2.47, "volume_Å3_per_atom": 21.91, "magnetic_order": "none", "dimensions_of_bonding": 3, "is_polar": false, "nearest_neighbours_Å": {"Mg–Zn": 3.06, "Mg–Mg": 3.09, "Mg–In": 3.11}, "neighbours": {"Mg1 and Mg4": "12 Mg at 3.15 to 3.19 Å [cuboctahedron]", "Mg2": "12 Mg (4 at 3.15 and 8 at 3.22 Å) [cuboctahedron]", "Mg3": "8 Mg at 3.09 Å, 2 Zn at 3.15 Å and 2 In at 3.15 Å [cuboctahedron]", "Mg5": "1 Zn at 3.06 Å, 10 Mg at 3.09 to 3.22 Å and 1 In at 3.11 Å [cuboctahedron]", "Zn": "12 Mg (8 at 3.06 and 4 at 3.15 Å) [cuboctahedron]", "In": "12 Mg (8 at 3.11 and 4 at 3.15 Å) [cuboctahedron]"}, "lowest_mixture_of_other_formulas": [{"formula": "Mg", "share_of_atoms": 0.656}, {"formula": "Mg3In", "space_group": "Pm-3m", "share_of_atoms": 0.25, "formation_energy_eV_per_atom": -0.111, "structure_is_from": "the Materials Project"}, {"formula": "MgZn2", "space_group": "P6_3/mmc", "share_of_atoms": 0.094, "formation_energy_eV_per_atom": -0.165, "structure_is_from": "the Materials Project"}], "energy_above_that_mixture_meV_per_atom": 29}, "structure": {"cell": {"a": 6.293, "c": 8.851}, "sites": [["Mg", "1a", 0, 0, 0], ["Mg", "1c", 0.5, 0.5, 0], ["Mg", "2e", 0, 0.5, 0.5], ["Mg", "2f", 0, 0.5, 0], ["Mg", "8r", 0.246, 0.246, 0.2584], ["Zn", "1b", 0, 0, 0.5], ["In", "1d", 0.5, 0.5, 0.5]], "relaxed_in": "r²SCAN", "before_relaxation": {"source": "a calculated one from the Alexandria database", "space_group": "P4/mmm", "cell": {"a": 6.468, "c": 8.544}, "sites": [["Mg", "1a", 0, 0, 0], ["Mg", "1c", 0.5, 0.5, 0], ["Mg", "2e", 0, 0.5, 0.5], ["Mg", "2f", 0, 0.5, 0], ["Mg", "8r", 0.2442, 0.2442, 0.2576], ["Zn", "1b", 0, 0, 0.5], ["In", "1d", 0.5, 0.5, 0.5]]}}, "notes_on_the_results": {"notes": ["The relaxed crystal is itself among the listed phases, one from Alexandria.", "No moments survive from a start with parallel spins."]}, "run_times": {"relaxation_and_ground_state": ["The learned potential PET-MAD, first guess at the structure, which DFT may not use (16 atoms): 14 s on 4 vCPUs (AMD EPYC).", "r²SCAN single point, 3 runs (16 atoms): from 9 s (96 k-points, light settings) to 17 s (96 k-points, spin-polarised, light settings) on 4 vCPUs (AMD EPYC), summing to 40 s.", "r²SCAN single point (16 atoms, 640 k-points): 9 s on 16 vCPUs (AMD EPYC).", "r²SCAN relaxation (16 atoms, 108 k-points, 4 steps): 10 s on 16 vCPUs (AMD EPYC).", "r²SCAN single point with band energies (16 atoms, 150 k-points, bands at 72 k-points): 11 s on 16 vCPUs (AMD EPYC).", "Together these used 12 vCPU-minutes."]}}